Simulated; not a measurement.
{"formula": "Co5NiGa6", "space_group": "Cmmm", "property": "magnetic moments under pressure", "method": {"name": "r²SCAN, from cells of slightly less and more volume with the shape and atoms relaxed, at 0 K", "program": "dft", "known_error": "In our tests of r²SCAN on three strongly magnetic metals, the net moment's fall with pressure was within 12% of the measured one in two of them, but three times too small in YFe₂, and in 29 crystals whose d ln m/d ln V was 1 or more, another meta-GGA found no magnetic order in half, and typically differed by a factor of two in the rest."}, "notes": ["The remaining notes are on the crystal's structure and ground state.", "r²SCAN puts the magnetic metals Cr, Fe and Co too low in energy beside many of their compounds, so one that has been made can seem unstable, most of all where that element is among its competing phases.", "r²SCAN can give a metal moments that are too large, or that the real one lacks, and can choose the wrong order."], "structure": {"cell": {"a": 4.085, "b": 12.262, "c": 5.638}, "sites": [["Co", "2a", 0, 0, 0], ["Co", "4i", 0, 0.3338, 0], ["Co", "4j", 0, 0.3359, 0.5], ["Ni", "2d", 0, 0, 0.5], ["Ga", "4l", 0, 0.5, 0.246], ["Ga", "8n", 0, 0.168, 0.2479]], "relaxed_in": "r²SCAN", "starting_structure": "a calculated one from the Alexandria database"}, "values": {"log_moment_slope_with_log_volume": 1.83, "hydrostatic_bulk_modulus_GPa": 179}, "ground_state": {"method": "r²SCAN", "program": "dft", "energy_above_hull_meV_per_atom": 9, "magnetic_order": "ferrimagnetic"}, "notes_on_the_results": {"notes": ["With 2% less and more volume (steps of 0.02 in ln V), and the shape and atoms relaxed, in the same magnetic order, the pressure changes by +3.75 and −3.40 GPa, which is a bulk modulus of 179 GPa. Each 1% of volume changes a by 0.34%, b by 0.35% and c by 0.31%.", "The integral of the spin density's size, which is 0.45 μB per atom, changes by −3.62% when squeezed and by +3.72% when stretched, so d ln m/d ln V is 1.83. The net moment changes by −0.011 and +0.013 μB per formula unit."]}, "run_times": {"this_property": ["r²SCAN relaxation in a fixed cell, 8 runs (12 atoms, 576 k-points, spin-polarised): from 24 s (1 step) to 52 s (3 steps) on 16 vCPUs (Intel Xeon), summing to 4.7 min."]}}